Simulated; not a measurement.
{"formula": "MgCd2PuO6", "space_group": "R3", "property": "orbital make-up of the electronic states", "method": {"name": "r²SCAN+U (U = 1 eV on Pu), with Löwdin's projections of the states", "program": "dft", "known_error": "We haven't tested it with a U on an f shell, and without a U another choice of orbitals often changes a share by 10 to 60% of itself, and typically moves a centre by 0.1 eV, or by 0.3 for an early metal's d and 0.7 for a metal's p."}, "notes": ["The DFT code projects the states on free atoms' orbitals, made orthogonal by Löwdin's method, and our own script averages over energy, so counts and shares are approximate.", "A shell's centre is the mean energy of the middle 80% of its filled states, over all its element's atoms, and its marks are the means around their 10% and 90% points. Its count includes its share of the bonds, so a formally empty shell has one too.", "What a shell has below the lowest energy that is counted, as in the 2s bands of N, O and F, is left out, so its count can be short.", "In our tests against measurement (in arXiv:1505.05245 and arXiv:2007.11150), r²SCAN put the d states of Zn and Cd 1.6 to 3.2 eV too high.", "Energies are from the valence-band top, and states are counted down to −12 eV, or −17 for Cd 4d. A shell may have gaps between its marks, so its centre is a mean and needn't be a level. Weight in a distant band can pull a mark far out, and the centre too.", "The U lowers the filled states of the shell that it acts on and raises the empty ones, so these figures depend on its size.", "In reality the 5f states of Pu are much changed by spin–orbit coupling and by correlation, which are left out, so their figures are only a rough guide.", "The shares of the highest filled and the lowest empty state are means over any states that are degenerate with them. Those within 0.3 eV can differ, since a flatter band nearby can outweigh that state.", "The rest of the states lies in shells that aren't named, such as most elements' outer s, or in no orbital, as between the atoms. Most metals' empty p shells aren't projected on, so their neighbours' counts and shares take in part of that weight.", "The d shell of Pu is wide enough to take in part of the neighbours' states, so its weight in the filled states can be too high.", "The remaining notes are on the crystal's structure and ground state.", "With spin–orbit coupling a gap in r²SCAN+U is usually too narrow, so it needn't be nearer the real one than the gap without.", "r²SCAN+U can choose the wrong magnetic order, or give one to a crystal that really has none."], "caution": "The crystal's structure or ground state is in some doubt; see the notes after the results.", "values": {"filled_shells": {"Cd 4d": {"electrons_per_atom": 9.9, "centre_eV": -6.96, "lower_mark_eV": -7.2, "upper_mark_eV": -5.6}, "Pu 6d": {"electrons_per_atom": 1.7, "centre_eV": -3.84, "lower_mark_eV": -5.8, "upper_mark_eV": -2.3}, "Pu 5f": {"electrons_per_atom": 4.7, "centre_eV": -1.95, "lower_mark_eV": -3.5, "upper_mark_eV": -0.4}, "O 2p": {"electrons_per_atom": 4.9, "centre_eV": -2.46, "lower_mark_eV": -4.8, "upper_mark_eV": -0.9}}, "shares_within_0.3_eV_of_the_valence_band_top_percent": {"Pu 5f": 52, "O 2p": 42, "Cd 4d": 2, "the rest": 4}, "shares_within_0.3_eV_of_the_conduction_band_bottom_percent": {"Pu 5f": 77, "O 2p": 19, "the rest": 4}, "shares_of_the_highest_filled_state_percent": {"Pu 5f": 50, "O 2p": 45, "Cd 4d": 1, "the rest": 3}, "shares_of_the_lowest_empty_state_percent": {"Pu 5f": 79, "O 2p": 16, "the rest": 4}, "other_spins_edge_below_the_valence_band_top_eV": 0.49, "other_spins_edge_above_the_conduction_band_bottom_eV": 0.76, "top_and_bottom_have_opposite_spins": false}, "structure": {"cell": {"a": 5.531, "c": 14.344}, "sites": [["Mg", "3a", 0, 0, 0], ["Cd", "3a", 0, 0, 0.2237], ["Cd", "3a", 0, 0, 0.7256], ["Pu", "3a", 0, 0, 0.5029], ["O", "9b", 0.0073, 0.6135, 0.7579], ["O", "9b", 0.0146, 0.3974, 0.2582]], "relaxed_in": "r²SCAN+U (U = 1 eV on Pu)", "starting_structure": "a calculated one from the Alexandria database"}, "ground_state": {"method": "r²SCAN+U", "program": "dft", "energy_above_hull_meV_per_atom": 67, "magnetic_order": "ferromagnetic", "kind_of_order_is_decided_in_this_method": false}, "notes_on_the_results": {"notes": ["The remaining notes are on the crystal's structure and ground state.", "The ground state's moments on plutonium are the spins alone, without the orbital moments that spin–orbit coupling brings. The real moments on plutonium, and their order, may be quite different, or they may vanish.", "The magnetic order is undecided, since the lowest states are too close to rank with confidence.", "The electrons with a U may settle in several states, and this is the lowest that a search found in this cell."]}, "run_times": {"this_property": ["r²SCAN+U single point with density of states (10 atoms, 6×6×6 k-mesh, 12×12×12 k-mesh for the density of states, spin-polarised): 95 s on 16 vCPUs (Intel Xeon)."]}}